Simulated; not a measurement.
{"formula": "CdCo2F6", "space_group": "P-31m", "property": "band gap", "method": {"name": "HSE06, without phonons or spin–orbit coupling", "program": "dft", "known_error": "In our tests on 44 magnetic insulators of 3d metals, HSE06 missed the measured gap, mostly an edge of absorption, by 0.7 eV on average, and was usually too wide."}, "notes": ["Whether the gap is direct is judged in the zone of the magnetic cell, which is twice as large as the crystal's primitive cell and folds its bands.", "Excitations within a partly filled d shell can absorb light far below this gap.", "The remaining notes are on the crystal's structure and ground state.", "r²SCAN+U can choose the wrong magnetic order, or give one to a crystal that really has none."], "caution": "The crystal's structure or ground state is in some doubt; see the notes after the results.", "structure": {"cell": {"a": 5.327, "c": 4.681}, "sites": [["Cd", "1a", 0, 0, 0], ["Co", "2d", "1/3", "2/3", 0.5], ["F", "6k", 0.3471, 0, 0.2719]], "relaxed_in": "r²SCAN+U (U = 2.3 eV on Co)", "starting_structure": "a calculated one from the Alexandria database"}, "values": {"band_gap_eV": 3.99, "gap_type": "direct", "least_direct_gap_eV": 3.99, "sizes_of_the_largest_moments_within_atomic_spheres_μB": {"Co": 2.66}}, "ground_state": {"method": "r²SCAN+U", "program": "dft", "energy_above_hull_meV_per_atom": 25, "band_gap_eV": 3.08, "magnetic_order": "antiferromagnetic", "kind_of_order_is_decided_in_this_method": false}, "notes_on_the_results": {"notes": ["The remaining notes are on the crystal's structure and ground state.", "The magnetic order is undecided, since the lowest states are too close to rank with confidence.", "The gap depends on the order: in r²SCAN+U and on the same k-points, another state, with a net moment of 6.0 μB per formula unit, has a gap that is 0.12 eV narrower."]}, "run_times": {"this_property": ["HSE06 single point (18 atoms, 32 k-points, spin-polarised): 24 s on 16 vCPUs (Intel Xeon)."]}}